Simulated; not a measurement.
{"series": "Ions by the loss of Cl from TiCl₄₋ₙ(NH2)ₙ, in the gas", "what_changes": "the number of Cl ligands that NH2 replaces, n", "about": "These values are gathered from the members' own records, and the series may have further members that aren't given here. A pair of members is compared in the methods that have both. The methods disagree on it if two put it in opposite orders, each by more than any stated margin, and it's otherwise too close to tell if one is within that margin. Signs are counted likewise. A percentage is null where the mean size is within the margin. Agreement between methods doesn't show that they're right.", "quantities": [{"quantity": "the threshold at 0 K of dissociative attachment, with the electron on what is lost, in eV", "methods_and_checks": ["A threshold is the least energy that an electron has to bring for the parts at rest, with no barrier or resonance calculated, and a negative one means that the step gives out energy. Single points in PySCF, in a triple-zeta basis with diffuse functions (quadruple zeta for CCSD(T)), on ωB97X-D3(BJ) structures, with a shared spin–orbit shift and, unless the value is vertical, zero-point energy. A member may never have been made. Each ion has the lowest form that any start reached. Other isomers weren't searched for, and may lie lower. Thresholds of attachment aren't checked against measurements."], "members": [{"member": "e⁻ + TiCl4 → TiCl3 + Cl⁻", "note": "ωB97M-V is 0.41 eV from CCSD(T) for this value, so the main value is unsure. CCSD(T) is unsure, since its triples move it by 0.64 eV for this value.", "ωB97M-V": 0.03, "PBE0-D3(BJ)": 0.27, "r²SCAN-D4": 0.58, "B2GP-PLYP-D3(BJ)": 0.51, "CCSD(T)": 0.44}, {"member": "e⁻ + TiCl3(NH2) → TiCl2(NH2) + Cl⁻", "note": "ωB97M-V is 0.37 eV from CCSD(T) for this value, so the main value is unsure.", "ωB97M-V": 0.21, "PBE0-D3(BJ)": 0.43, "r²SCAN-D4": 0.7, "B2GP-PLYP-D3(BJ)": 0.63, "CCSD(T)": 0.59}, {"member": "e⁻ + TiCl2(NH2)2 → TiCl(NH2)2 + Cl⁻", "note": "ωB97M-V is 0.35 eV from CCSD(T) for this value, so the main value is unsure.", "ωB97M-V": 0.49, "PBE0-D3(BJ)": 0.68, "r²SCAN-D4": 0.92, "B2GP-PLYP-D3(BJ)": 0.86, "CCSD(T)": 0.84}, {"member": "e⁻ + TiCl(NH2)3 → Ti(NH2)3 + Cl⁻", "ωB97M-V": 0.79, "PBE0-D3(BJ)": 0.95, "r²SCAN-D4": 1.16, "B2GP-PLYP-D3(BJ)": 1.12, "CCSD(T)": 1.11}], "agreement": {"margin": 0.05, "all methods": {"on_each_member's_sign": {"agree": 3, "disagree": 0, "too_close_to_tell": 1}, "on_each_pair's_order": {"agree": 6, "disagree": 0}}, "PBE0-D3(BJ) against ωB97M-V": {"on_each_member's_sign": {"agree": 3, "disagree": 0, "too_close_to_tell": 1}, "on_each_pair's_order": {"agree": 6, "disagree": 0}, "mean_difference": 0.203, "mean_absolute_difference_as_percent_of_the_mean_size": 53.3, "mean_absolute_difference_in_changes_between_members_as_percent_of_their_mean_size": 10.5}, "r²SCAN-D4 against ωB97M-V": {"on_each_member's_sign": {"agree": 3, "disagree": 0, "too_close_to_tell": 1}, "on_each_pair's_order": {"agree": 6, "disagree": 0}, "mean_difference": 0.46, "mean_absolute_difference_as_percent_of_the_mean_size": 121.1, "mean_absolute_difference_in_changes_between_members_as_percent_of_their_mean_size": 23.4}, "B2GP-PLYP-D3(BJ) against ωB97M-V": {"on_each_member's_sign": {"agree": 3, "disagree": 0, "too_close_to_tell": 1}, "on_each_pair's_order": {"agree": 6, "disagree": 0}, "mean_difference": 0.4, "mean_absolute_difference_as_percent_of_the_mean_size": 105.3, "mean_absolute_difference_in_changes_between_members_as_percent_of_their_mean_size": 19.5}, "CCSD(T) against ωB97M-V": {"on_each_member's_sign": {"agree": 3, "disagree": 0, "too_close_to_tell": 1}, "on_each_pair's_order": {"agree": 6, "disagree": 0}, "mean_difference": 0.365, "mean_absolute_difference_as_percent_of_the_mean_size": 96.1, "mean_absolute_difference_in_changes_between_members_as_percent_of_their_mean_size": 11.7}}}, {"quantity": "the threshold at 0 K of dissociative ionisation, in eV", "methods_and_checks": ["A threshold is the least energy that an electron has to bring for the parts at rest, with no barrier or resonance calculated, and a negative one means that the step gives out energy. Single points in PySCF, in a triple-zeta basis with diffuse functions (quadruple zeta for CCSD(T)), on ωB97X-D3(BJ) structures, with a shared spin–orbit shift and, unless the value is vertical, zero-point energy. A member may never have been made. Each ion has the lowest form that any start reached. Other isomers weren't searched for, and may lie lower. The check that follows covers only the members that are marked as within it. On 16 measured thresholds of dissociative ionisation (of halomethanes, three hydrides and three carbonyls), ωB97M-V is off by a mean of 0.25 eV (2.1%), which passes the limit of 3% that was set beforehand, as do its trends."], "members": [{"member": "e⁻ + TiCl4 → TiCl3⁺ + Cl + 2 e⁻", "ωB97M-V": 12.79, "PBE0-D3(BJ)": 12.77, "r²SCAN-D4": 12.82, "B2GP-PLYP-D3(BJ)": 12.77, "CCSD(T)": 12.82}, {"member": "e⁻ + TiCl3(NH2) → TiCl2(NH2)⁺ + Cl + 2 e⁻", "ωB97M-V": 12.06, "PBE0-D3(BJ)": 12.05, "r²SCAN-D4": 12.11, "B2GP-PLYP-D3(BJ)": 12.04, "CCSD(T)": 12.11}, {"member": "e⁻ + TiCl2(NH2)2 → TiCl(NH2)2⁺ + Cl + 2 e⁻", "ωB97M-V": 11.44, "PBE0-D3(BJ)": 11.42, "r²SCAN-D4": 11.49, "B2GP-PLYP-D3(BJ)": 11.44, "CCSD(T)": 11.54}, {"member": "e⁻ + TiCl(NH2)3 → Ti(NH2)3⁺ + Cl + 2 e⁻", "ωB97M-V": 10.87, "PBE0-D3(BJ)": 10.83, "r²SCAN-D4": 10.91, "B2GP-PLYP-D3(BJ)": 10.89, "CCSD(T)": 11.02}], "agreement": {"margin": 0.05, "all methods": {"on_each_member's_sign": {"agree": 4, "disagree": 0}, "on_each_pair's_order": {"agree": 6, "disagree": 0}}, "PBE0-D3(BJ) against ωB97M-V": {"on_each_member's_sign": {"agree": 4, "disagree": 0}, "on_each_pair's_order": {"agree": 6, "disagree": 0}, "mean_difference": -0.0225, "mean_absolute_difference_as_percent_of_the_mean_size": 0.2, "mean_absolute_difference_in_changes_between_members_as_percent_of_their_mean_size": 1.4}, "r²SCAN-D4 against ωB97M-V": {"on_each_member's_sign": {"agree": 4, "disagree": 0}, "on_each_pair's_order": {"agree": 6, "disagree": 0}, "mean_difference": 0.0425, "mean_absolute_difference_as_percent_of_the_mean_size": 0.4, "mean_absolute_difference_in_changes_between_members_as_percent_of_their_mean_size": 1.1}, "B2GP-PLYP-D3(BJ) against ωB97M-V": {"on_each_member's_sign": {"agree": 4, "disagree": 0}, "on_each_pair's_order": {"agree": 6, "disagree": 0}, "mean_difference": -0.005, "mean_absolute_difference_as_percent_of_the_mean_size": 0.1, "mean_absolute_difference_in_changes_between_members_as_percent_of_their_mean_size": 2.2}, "CCSD(T) against ωB97M-V": {"on_each_member's_sign": {"agree": 4, "disagree": 0}, "on_each_pair's_order": {"agree": 6, "disagree": 0}, "mean_difference": 0.0825, "mean_absolute_difference_as_percent_of_the_mean_size": 0.7, "mean_absolute_difference_in_changes_between_members_as_percent_of_their_mean_size": 6.4}}}, {"quantity": "the threshold at 0 K of dissociative attachment, with the electron on what remains, in eV", "methods_and_checks": ["A threshold is the least energy that an electron has to bring for the parts at rest, with no barrier or resonance calculated, and a negative one means that the step gives out energy. Single points in PySCF, in a triple-zeta basis with diffuse functions (quadruple zeta for CCSD(T)), on ωB97X-D3(BJ) structures, with a shared spin–orbit shift and, unless the value is vertical, zero-point energy. A member may never have been made. Each ion has the lowest form that any start reached. Other isomers weren't searched for, and may lie lower. Thresholds of attachment aren't checked against measurements."], "members": [{"member": "e⁻ + TiCl4 → TiCl3⁻ + Cl", "note": "ωB97M-V is 0.57 eV from CCSD(T) for this value, so the main value is unsure. CCSD(T) is unsure, since its triples move it by 1.02 eV for this value.", "ωB97M-V": 1.43, "PBE0-D3(BJ)": 1.76, "r²SCAN-D4": 2.32, "B2GP-PLYP-D3(BJ)": 2.01, "CCSD(T)": 2.0}, {"member": "e⁻ + TiCl3(NH2) → TiCl2(NH2)⁻ + Cl", "note": "ωB97M-V is 0.47 eV from CCSD(T) for this value, so the main value is unsure. CCSD(T) is unsure, since its triples move it by 0.85 eV for this value.", "ωB97M-V": 2.48, "PBE0-D3(BJ)": 2.72, "r²SCAN-D4": 3.19, "B2GP-PLYP-D3(BJ)": 2.96, "CCSD(T)": 2.95}, {"member": "e⁻ + TiCl2(NH2)2 → TiCl(NH2)2⁻ + Cl", "note": "ωB97M-V is 0.37 eV from CCSD(T) for this value, so the main value is unsure. CCSD(T) is unsure, since its triples move it by 0.72 eV for this value. Its own record has more doubts.", "ωB97M-V": 3.51, "PBE0-D3(BJ)": 3.67, "r²SCAN-D4": 4.08, "B2GP-PLYP-D3(BJ)": 3.89, "CCSD(T)": 3.88}, {"member": "e⁻ + TiCl(NH2)3 → Ti(NH2)3⁻ + Cl", "note": "The methods disagree on the spin of Ti(NH2)3⁻: the triplet is lower in PBE0-D3(BJ) and B2GP-PLYP-D3(BJ), by up to 0.10 eV. The relaxed Ti(NH2)3⁻ is taken as the singlet in every method. In ωB97M-V, Ti(NH2)3⁻ is a mixture of spins (⟨S²⟩ is 0.34, against 0.00 for a pure singlet), and no energy is corrected for that.", "ωB97M-V": 4.52, "PBE0-D3(BJ)": 4.68, "r²SCAN-D4": 4.87, "B2GP-PLYP-D3(BJ)": 4.85, "CCSD(T)": 4.69}], "agreement": {"margin": 0.05, "all methods": {"on_each_member's_sign": {"agree": 4, "disagree": 0}, "on_each_pair's_order": {"agree": 6, "disagree": 0}}, "PBE0-D3(BJ) against ωB97M-V": {"on_each_member's_sign": {"agree": 4, "disagree": 0}, "on_each_pair's_order": {"agree": 6, "disagree": 0}, "mean_difference": 0.223, "mean_absolute_difference_as_percent_of_the_mean_size": 7.5, "mean_absolute_difference_in_changes_between_members_as_percent_of_their_mean_size": 5.7}, "r²SCAN-D4 against ωB97M-V": {"on_each_member's_sign": {"agree": 4, "disagree": 0}, "on_each_pair's_order": {"agree": 6, "disagree": 0}, "mean_difference": 0.63, "mean_absolute_difference_as_percent_of_the_mean_size": 21.1, "mean_absolute_difference_in_changes_between_members_as_percent_of_their_mean_size": 17.1}, "B2GP-PLYP-D3(BJ) against ωB97M-V": {"on_each_member's_sign": {"agree": 4, "disagree": 0}, "on_each_pair's_order": {"agree": 6, "disagree": 0}, "mean_difference": 0.443, "mean_absolute_difference_as_percent_of_the_mean_size": 14.8, "mean_absolute_difference_in_changes_between_members_as_percent_of_their_mean_size": 8.3}, "CCSD(T) against ωB97M-V": {"on_each_member's_sign": {"agree": 4, "disagree": 0}, "on_each_pair's_order": {"agree": 6, "disagree": 0}, "mean_difference": 0.395, "mean_absolute_difference_as_percent_of_the_mean_size": 13.2, "mean_absolute_difference_in_changes_between_members_as_percent_of_their_mean_size": 12.6}}}]}